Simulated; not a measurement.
{"formula": "SrLaCuTeSe2", "space_group": "Cmcm", "property": "electric field gradients and quadrupole couplings", "method": {"name": "r²SCAN+rVV10", "program": "dft", "known_error": "In our tests on 74 crystals, 83 quadrupole couplings of various elements lay typically 10% from the measured ones, and within 25% four times in five, though small ones can be far off."}, "notes": ["The gradients are for atoms at rest. Vzz is the tensor's principal value of largest size. A coupling is the size of eQVzz/h, for the isotope's tabulated quadrupole moment Q (Stone, IAEA, INDC(NDS)-0833, 2021).", "Spin–orbit coupling is left out, which can move the gradients at and beside Te. In our tests it moved some heavy elements' by next to nothing, and Bi's in Bi₂Se₃ by over half.", "The remaining notes are on the crystal's structure and ground state.", "r²SCAN+rVV10 puts Cu's and Ag's filled d levels too high, so such a compound's gap is typically 0.6 to 1.1 eV too narrow, and can close."], "caution": "Some of these results are doubtful; see the notes after them.", "structure": {"cell": {"a": 4.245, "b": 13.887, "c": 11.706}, "sites": [["Sr", "4c", 0, 0.2266, 0.25], ["La", "4a", 0, 0, 0], ["Cu", "4c", 0, 0.5255, 0.25], ["Te", "4c", 0, 0.9103, 0.25], ["Se", "8f", 0, 0.3655, 0.584]], "relaxed_in": "r²SCAN+rVV10", "starting_structure": "a calculated one from the Open Quantum Materials Database"}, "values": {"sites": {"Sr": {"Vzz_1e21_V_per_m2": -3.6, "asymmetry": 0.12, "isotope": "87Sr", "quadrupole_coupling_size_MHz": 26.6, "highest_NQR_line_MHz": 4.42}, "La": {"Vzz_1e21_V_per_m2": 4.35, "asymmetry": 0.4, "isotope": "139La", "quadrupole_coupling_size_MHz": 21.6, "highest_NQR_line_MHz": 4.56}, "Cu": {"Vzz_1e21_V_per_m2": 1.25, "asymmetry": 0.86, "Vzz_axis": "along a", "isotope": "63Cu", "quadrupole_coupling_size_MHz": 6.65, "highest_NQR_line_MHz": 3.71}, "Te": {"Vzz_1e21_V_per_m2": -13.4, "asymmetry": 0.48}, "Se": {"Vzz_1e21_V_per_m2": 10.9, "asymmetry": 0.07}}}, "ground_state": {"method": "r²SCAN+rVV10", "program": "dft", "energy_above_hull_meV_per_atom": 55, "magnetic_order": "none"}, "notes_on_the_results": {"notes": ["By Löwdin's projections, Cu's d orbitals hold 9.81 electrons, and dxy + dx²−y² − (dxz + dyz)/2 − dz² is −0.02, with z along the axis of Vzz. These counts move charge from anions to cations, so they compare only between sites with like neighbours, and to about 0.03 electron. A positive imbalance makes Vzz more positive, but uneven p orbitals, which aren't counted, often outweigh it.", "Where the asymmetry is near 1, Vzz's sign and axis say little."]}, "run_times": {"this_property": ["r²SCAN+rVV10 single point with electric field gradients (12 atoms, 108 k-points): 28 s on 4 vCPUs (AMD EPYC).", "r²SCAN+rVV10 single point (12 atoms, 108 k-points): 38 s on 4 vCPUs (AMD EPYC).", "Together these used 4.4 vCPU-minutes."]}}